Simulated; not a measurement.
{"formula": "CrTa2O5N", "space_group": "Pmn2_1", "property": "effective masses", "method": {"name": "r²SCAN+U without spin–orbit coupling or phonons, as the bare bands' conductivity masses, averaged over each edge's carriers at 300 K", "program": "The DFT code and BoltzTraP2 26.3.1"}, "notes": ["A carrier's mass is the harmonic mean over directions.", "The distance to the next band is the least at one k-point, among the states within 0.1 eV of the edge.", "The masses are averaged over magnetic domains.", "The moments are held in their order, which a real crystal may have lost at 300 K. Another order, even of nearly the same energy, can halve or double a heavy mass.", "These masses can depend strongly on the U, and with the same U two codes differed by a quarter in one of our tests. Real carriers in such a crystal may hop as small polarons, which are left out.", "The remaining notes are on the crystal's structure and ground state.", "In our tests on oxides, the gap in r²SCAN with a U missed measured ones by 0.5 eV on average, and was about as often too wide as too narrow.", "r²SCAN+U can choose the wrong magnetic order, or give one to a crystal that really has none."], "caution": "Some of these results are doubtful; see the notes after them.", "structure": {"cell": {"a": 9.17, "b": 4.692, "c": 4.696}, "sites": [["Cr", "2a", 0, 0.2483, 0], ["Ta", "4b", 0.1621, 0.7438, 0.4799], ["O", "2a", 0, 0.943, 0.694], ["O", "4b", 0.1678, 0.0529, 0.1956], ["O", "4b", 0.1686, 0.4458, 0.8037], ["N", "2a", 0, 0.5497, 0.3017]], "relaxed_in": "r²SCAN+U (U = 1 eV on Cr)", "starting_structure": "a calculated one from the Alexandria database"}, "values": {"electron_mass_mₑ": 1.2, "electron_masses_by_direction_mₑ": {"along a": 1.0, "along c": 1.4, "along b": 1.4}, "electron_density_of_states_mass_mₑ": 1.2, "effective_density_of_conduction_states_at_300_K_per_cm3": 3.4e+19, "distance_to_the_next_conduction_band_of_its_spin_eV": 0.16, "hole_mass_mₑ": 5.9, "hole_masses_by_direction_mₑ": {"along b": 3.7, "along a": 4.8, "along c": 40}, "hole_density_of_states_mass_mₑ": 7.2, "effective_density_of_valence_states_at_300_K_per_cm3": 4.9e+20, "distance_to_the_next_valence_band_of_its_spin_eV": 0.01}, "ground_state": {"method": "r²SCAN+U", "program": "dft", "energy_above_hull_meV_per_atom": 41, "magnetic_order": "antiferromagnetic"}, "notes_on_the_results": {"notes": ["The magnetic cell is twice as large as the crystal's primitive cell. That folds the bands, so the next band can be the same one, brought from another wavevector."], "on_the_method": {"known_error": "We have no test on magnets or on bands as narrow as its holes', whose masses depend strongly on the functional and the U, and whose real carriers often hop as small polarons."}}, "run_times": {"this_property": ["r²SCAN+U single point with band energies, 6 runs (36 atoms, 96 k-points, spin-polarised): from 61 s (bands at 1 k-point) to 6.2 min (bands at 320 k-points) on 16 vCPUs (AMD EPYC), summing to 22 min.", "BoltzTraP2, band interpolation and Boltzmann transport (36 atoms, 12 bands, 570 irreducible k-points): 6 s on 4 vCPUs (AMD EPYC).", "Together these used 5.9 vCPU-hours."]}}